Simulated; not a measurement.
{"formula": "NdIrSi", "space_group": "P2_13", "property": "relaxed structure and formation energy", "method": {"name": "r²SCAN", "program": "our DFT code", "known_error": "On compounds of trivalent lanthanides with 4f in the core in our tests, it missed measured volumes by 1.5% and five formation enthalpies by 0.1 eV per atom on average. Its competing phases and elements may have used one too. Put on one zero, their energies agreed within 0.13 meV per atom in nine of ten, but about one magnetic run in fifty ended in another state."}, "notes": ["A learned potential took the relaxation's first steps, and DFT finished it. No distortion of lower symmetry was looked for, except any that an order of spins or orbitals brings, so the crystal may be unstable against one.", "The values with spin–orbit coupling rest on a further run, with no atom moved. All the others leave it out. The coupling's change in the states at the Fermi level is from a coarse mesh of k-points, which in our tests left it up to 0.06 per eV per atom off.", "The hull is built from a list of measured and predicted phases of these elements, in the same method. Most of those were relaxed by a learned potential and then loosely by DFT, which in a few left the potential's cell as it was.", "The states at the Fermi level are averaged over about 0.1 eV.", "The formation energy is relative to double hcp Nd, fcc Ir and diamond Si.", "Nd is calculated as trivalent, with its 4f electrons held in the core, so their moment and levels are left out. Its PAW file is pslibrary's, regenerated with an added f projector that was set by agreement with VASP.", "Holding 4f in the core leaves false steps in formation energy from one lanthanide to the next. The energy above the hull mostly cancels these steps. A frozen 4f shell overstates the lanthanides' contraction. In our r²SCAN tests against measured cells, insulators' volumes were typically 2% too large with Pr or Nd and 1 to 2% too small with Dy to Tm, against 0.5% too large with Y, La or Lu.", "Its values with spin–orbit coupling are our DFT code's without it, plus the changes that VASP finds in r²SCAN, since our DFT code can't add it with our PAW files that hold 4f electrons in the core."], "structure": {"cell": {"a": 6.332}, "sites": [["Nd", "4a", 0.1235, 0.1235, 0.1235], ["Ir", "4a", 0.4312, 0.4312, 0.4312], ["Si", "4a", 0.8374, 0.8374, 0.8374]], "relaxed_in": "r²SCAN", "before_relaxation": {"source": "a calculated one from the Materials Project", "space_group": "P2_13", "cell": {"a": 6.337}, "sites": [["Nd", "4a", 0.1239, 0.1239, 0.1239], ["Ir", "4a", 0.4318, 0.4318, 0.4318], ["Si", "4a", 0.8375, 0.8375, 0.8375]]}}, "values": {"formation_energy_eV_per_atom": -1.063, "energy_above_hull_meV_per_atom": 0, "band_gap_eV": 0.0, "states_at_fermi_level_per_eV_per_atom": 0.26, "unenhanced_sommerfeld_coefficient_mJ_per_K2_per_mol_of_atoms": 0.62, "density_g_per_cm3": 9.54, "volume_Å3_per_atom": 21.16, "magnetic_order_without_4f_moments": "none", "formation_energy_with_spin_orbit_eV_per_atom": -1.06, "band_gap_with_spin_orbit_eV": 0.0, "states_at_fermi_level_with_spin_orbit_per_eV_per_atom": 0.26, "dimensions_of_bonding": 3, "is_polar": false, "nearest_neighbours_Å": {"Ir–Si": 2.32, "Nd–Ir": 3.09}, "neighbours": {"Nd": "7 Ir (3 at 3.09, 1 at 3.37 and 3 at 3.73 Å), 4 Si (1 at 3.14 and 3 at 3.23 Å) and 6 Nd at 3.88 Å [3 more Si at 3.68 Å]", "Ir": "3 Si at 2.32 Å and 4 Nd (3 at 3.09 and 1 at 3.37 Å)", "Si": "3 Ir at 2.32 Å and 4 Nd (1 at 3.14 and 3 at 3.23 Å) [3 more Nd at 3.68 Å]"}, "shortest_distances_of_other_pairs_Å": {"Si–Si": 3.94}, "lowest_mixture_of_other_formulas": [{"formula": "Nd3Ir2Si2", "space_group": "Cmcm", "share_of_atoms": 0.583, "formation_energy_eV_per_atom": -0.967, "structure_is_by_analogy": true}, {"formula": "NdIr2Si2", "space_group": "I4/mmm", "share_of_atoms": 0.417, "formation_energy_eV_per_atom": -1.144, "structure_is_from": "the Materials Project"}], "energy_above_that_mixture_meV_per_atom": -23}, "measured": ["The measured magnetic order is ferromagnetic, from the spontaneous magnetisation, at low temperature (quoted by Kneidinger et al., arXiv:1906.00832, 2019). The calculation holds the 4f electrons of Nd in the core, and so leaves out their moments.", "The measured Curie temperature is 10 K, from the spontaneous magnetisation (quoted by Kneidinger et al., arXiv:1906.00832, 2019). The calculation holds the 4f electrons of Nd in the core, and so leaves out their moments.", "A real order can be non-collinear, or repeat over a longer distance than any of the few arrangements that are calculated."], "notes_on_the_results": {"notes": ["Learned potentials relaxed some other structures of this formula and put them higher, and DFT didn't calculate them, so one may still be lower. The nearest are in space groups P4/nmm and Pnma, and are estimated to lie about 55 and 70 meV per atom higher.", "The relaxed crystal is itself among the listed phases, one from the Materials Project, and the Materials Project or the COD lists a sample in its space group.", "No lower state came from starting with parallel spins.", "Its electrons could fill whole bands, but these overlap the next by at least 0.80 eV."]}, "run_times": {"relaxation_and_ground_state": ["The learned potential PET-OMat, first guess at the structure, which DFT may not use (12 atoms): 7 s on 4 vCPUs (AMD EPYC).", "Our DFT code, r²SCAN single point, 5 runs (12 atoms): from 9 s (128 k-points, light settings) to 30 s (432 k-points) on 4 vCPUs (AMD EPYC), summing to 1.8 min.", "Our DFT code, r²SCAN relaxation (12 atoms, 250 k-points, 5 steps): 12 s on 16 vCPUs (AMD EPYC).", "Our DFT code, r²SCAN single point with band energies (12 atoms, 250 k-points, bands at 60 k-points): 10 s on 16 vCPUs (AMD EPYC)."]}}